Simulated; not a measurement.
{"formula": "CsRb2ScI6", "space_group": "R3", "property": "electric field gradients and quadrupole couplings", "method": {"name": "r²SCAN+rVV10", "program": "dft", "known_error": "In our tests on 74 crystals, 83 quadrupole couplings of various elements lay typically 10% from the measured ones, and within 25% four times in five, though small ones can be far off."}, "notes": ["The gradients are for atoms at rest. Vzz is the tensor's principal value of largest size. A coupling is the size of eQVzz/h, for the isotope's tabulated quadrupole moment Q (Stone, IAEA, INDC(NDS)-0833, 2021). A site's number counts its element's sites in the structure's order.", "Spin–orbit coupling is left out, which can move the gradients at and beside I. In our tests it moved some heavy elements' by next to nothing, and Bi's in Bi₂Se₃ by over half.", "The remaining notes are on the crystal's structure and ground state.", "The gap of a halide in r²SCAN+rVV10 is typically 25 to 35% too narrow, by our tests.", "With spin–orbit coupling a gap in r²SCAN+rVV10 is usually too narrow, so it needn't be nearer the real one than the gap without."], "values": {"sites": {"Cs": {"Vzz_1e21_V_per_m2": 3.88, "asymmetry": 0.0, "isotope": "133Cs", "quadrupole_coupling_size_MHz": 0.322, "highest_NQR_line_MHz": 0.069}, "Rb1": {"Vzz_1e21_V_per_m2": 3.03, "asymmetry": 0.0, "isotope": "87Rb", "quadrupole_coupling_size_MHz": 9.8, "highest_NQR_line_MHz": 4.9}, "Rb2": {"Vzz_1e21_V_per_m2": 1.24, "asymmetry": 0.0, "isotope": "87Rb", "quadrupole_coupling_size_MHz": 4.01, "highest_NQR_line_MHz": 2.01}, "Sc": {"Vzz_1e21_V_per_m2": 0.026, "asymmetry": 0.0, "isotope": "45Sc", "quadrupole_coupling_size_MHz": 0.136, "highest_NQR_line_MHz": 0.029}, "I1": {"Vzz_1e21_V_per_m2": 19.8, "asymmetry": 0.19, "Vzz_axis": "towards a neighbouring Sc", "isotope": "127I", "quadrupole_coupling_size_MHz": 329, "highest_NQR_line_MHz": 98.0}, "I2": {"Vzz_1e21_V_per_m2": 20.0, "asymmetry": 0.1, "Vzz_axis": "towards a neighbouring Sc", "isotope": "127I", "quadrupole_coupling_size_MHz": 333, "highest_NQR_line_MHz": 99.8}}}, "structure": {"cell": {"a": 8.953, "c": 21.205}, "sites": [["Cs", "3a", 0, 0, 0], ["Rb", "3a", 0, 0, 0.2117], ["Rb", "3a", 0, 0, 0.7292], ["Sc", "3a", 0, 0, 0.5099], ["I", "9b", 0.0157, 0.7481, 0.5914], ["I", "9b", 0.0865, 0.3807, 0.1003]], "relaxed_in": "r²SCAN+rVV10", "starting_structure": "a calculated one from the Alexandria database"}, "ground_state": {"method": "r²SCAN+rVV10", "program": "dft", "energy_above_hull_meV_per_atom": 73, "magnetic_order": "none"}, "notes_on_the_results": {"notes": ["By Löwdin's projections, I1's p orbital along the axis of Vzz holds 1.73 electrons, and the two across it 1.88 each on average; I2's p orbital along the axis of Vzz holds 1.73 electrons, and the two across it 1.89 each on average. These counts move charge from anions to cations, so they compare only between sites with like neighbours, and to about 0.03 electron. In our tests an imbalance of under 0.2 electron followed the gradient poorly."]}, "run_times": {"this_property": ["r²SCAN+rVV10 single point with electric field gradients (10 atoms, 98 k-points): 46 s on 4 vCPUs (Intel Xeon).", "r²SCAN+rVV10 single point (10 atoms, 98 k-points): 66 s on 4 vCPUs (Intel Xeon).", "Together these used 7.5 vCPU-minutes."]}}